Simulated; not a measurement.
{"formula": "CsHgPd2F8", "space_group": "P-1", "property": "magnetic ordering temperature, exchange couplings and magnons", "method": {"name": "r²SCAN fit to collinear orders' energies, with a classical Monte Carlo", "program": "The DFT code and UppASD 6.0.2", "known_error": "On insulators in our tests, it came within a quarter of the measured ordering temperature for 8 of 17, and was mostly too high."}, "notes": ["These values belong to the calculated collinear order, which may well not be the real one, and another order would have others.", "The couplings are from the energies of collinear orders, with the relaxed crystal held. 16 runs were made, in cells of up to 24 atoms. The k-meshes have 48 to 96 points.", "The Curie–Weiss temperature is much rougher than an ordering temperature, and can have the wrong sign where couplings compete.", "A coupling's neighbours are the number of such pairs that an atom of its first site has, on average.", "With the same couplings, quantum spins S would have mean-field and Curie–Weiss temperatures (S + 1)/S times as large as these classical ones.", "The values leave out spin–orbit coupling.", "The remaining notes are on the crystal's structure and ground state.", "r²SCAN can choose the wrong magnetic order, or give one to a crystal that really has none."], "caution": "Some of these results are doubtful; see the notes after them.", "structure": {"cell": {"a": 4.445, "b": 5.182, "c": 9.328, "alpha": 94.08, "beta": 89.21, "gamma": 97.79}, "sites": [["Cs", "1a", 0, 0, 0], ["Hg", "1b", 0, 0, 0.5], ["Pd", "2i", 0.4878, 0.5086, 0.3045], ["F", "2i", 0.111, 0.2656, 0.3188], ["F", "2i", 0.1382, 0.2467, 0.7119], ["F", "2i", 0.4047, 0.7182, 0.4824], ["F", "2i", 0.4343, 0.6701, 0.8762]], "relaxed_in": "r²SCAN", "starting_structure": "a calculated one from the Alexandria database"}, "values": {"curie_temperature_K": null, "mean_field_temperature_K": null, "curie_weiss_temperature_K": 258, "model_keeps_the_order": null, "magnon_bandwidth_meV": null, "mean_spins_with_what_they_induce_μB": {"Pd": 0.5}, "chief_couplings": [{"pair": "Pd–Pd", "distance_Å": 3.66, "neighbours": 1, "J_meV": 66.5}, {"pair": "Pd–Pd", "distance_Å": 4.44, "neighbours": 2, "J_meV": 1.0}, {"pair": "Pd–Pd", "distance_Å": 5.62, "neighbours": 1, "J_meV": -2.0}, {"pair": "Pd–Pd", "distance_Å": 5.67, "neighbours": 1, "J_meV": 0.39}]}, "ground_state": {"method": "r²SCAN", "program": "dft", "energy_above_hull_meV_per_atom": 89, "magnetic_order": "ferromagnetic", "kind_of_order_is_decided_in_this_method": false}, "notes_on_the_results": {"notes": ["They are fitted to E = −Σ J e·e over pairs of unit vectors, so a positive J favours parallel spins. There are 7 couplings, out to 6.4 Å, which take in those of longer bonds. Of the couplings, 3 are too small to tell from none, and taken as none. The fit has no separate term for one bond within that reach, at 5.89 Å, so its coupling is either missing or taken in by others. The fit misses the energies by 0.14 meV per spin, where those energies span 69 meV per spin.", "All of one atom's couplings add up to: Pd +66.8 meV.", "Cooled in UppASD, the model ends in a spiral or canted state, 0.11 meV per spin below this order. That gain is 0.3% of the cooled state's energy. In that state the Pd–Pd pairs at 4.44 Å that are parallel in this order have a mean cosine of −0.90, and the Pd–Pd pairs at 5.62 Å that are parallel in this order have a mean cosine of −0.91. The gain is under twice what the fit misses its own energies by, so it doesn't show which state is really lower.", "In a classical Monte Carlo (UppASD) it is disordered even at a twenty-fifth of the 259 K of mean field, so no ordering temperature or magnons are given. Its couplings of over a twentieth of the strongest join the spins only into small groups.", "The remaining notes are on the crystal's structure and ground state.", "The magnetic order is undecided, since the lowest states are too close to rank with confidence.", "The gap depends on the order: in r²SCAN and on the same k-points, another state, with opposed spins and no net moment, has a gap that is 0.08 eV wider.", "In r²SCAN, a gap as narrow as this crystal's is often half the real one, or less."]}, "run_times": {"this_property": ["r²SCAN single point, 16 runs (spin-polarised): from 10 s (12 atoms, 96 k-points) to 31 s (24 atoms, 48 k-points) on 16 vCPUs, summing to 5.9 min.", "UppASD, classical Heisenberg Monte Carlo temperature scan with the model's ground state (2 spins and 5 couplings per cell, supercells of some thousands of spins): 27 s on 16 vCPUs (AMD EPYC).", "Together these used 1.7 vCPU-hours."]}}